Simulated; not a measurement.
{"property": "core-level binding energies and their shifts (XPS)", "surface": "fluorinated monoclinic HfO₂(001), with 7.6 bridging F per nm²", "species": "The face's own top atoms, with nothing added.", "structure_from": "r²SCAN+rVV10 in our DFT code relaxed it.", "series": ["Core levels of monoclinic HfO₂(001), changing how the surface is ended"], "slab": "The slab was cut from the bulk crystal, with 4 trilayers, of which the lowest is held. Water was split on it, at places that were sought with the learned potential PET-MAD and ranked in r²SCAN+rVV10, and each OH was then replaced by F. Its back has the same ending, which is held too. Here its cell has 16 F, 56 O and 32 Hf in all, on 1.06 nm². A form in which half of the F have changed places with O is lower by about 0.01 eV for each F. The clean face is metastable, as a rearranged form of a slab of 104 atoms lies about 0.2 eV lower in r²SCAN+rVV10.", "definition": "A binding energy is the energy that takes one electron out of that atom's core shell, with the other electrons relaxed and the nuclei held, as in the main line of an X-ray photoelectron spectrum (XPS). It counts from the clean face's vacuum level, with the substrate's own lines held where they are on the clean face, as spectra are aligned in practice. A measured spectrum counts from the sample's Fermi level, and so lies several eV lower, so it's the distances between the lines here, the substrate's included, that compare with one. A shift is this line less the other, so that a positive one is a higher binding energy. Its initial-state part is the change in the depth of the shell's Kohn–Sham level without a hole, and its final-state part is the rest, which is negative where the hole is better screened. Satellites, multiplets and vibrations are left out.", "method": "Plane-wave PAW DFT in VASP 6.6.1, in r²SCAN, HSE06 and PBEsol, all on that one structure, with a cutoff of 450 eV, real-space projectors, Gaussian smearing of 0.05 eV, the Γ point, and the Coulomb kernel cut off across the vacuum. The PAW files are F, O and Hf_sv_GW. Each energy is the difference of two self-consistent total energies, with and without the hole (ΔSCF). The hole is spherical and has no spin, and the rest of the core is frozen. The runs have no spin. The electron leaves the slab. Our own classical correction turns the thin slab, with a hole in every cell, into a thick solid with one hole. It treats the hole as a charge in a layered dielectric (after Komsa and Pasquarello, Phys. Rev. Lett. 110, 095505, 2013), whose permittivity is the slab's own answer to a field in r²SCAN. With a hole the bands' fillings are held, with few or no empty bands, so VASP's warnings of too few bands and of their order are expected. The energy is minimised until a step gains under 3 meV, or for at most 16 steps (twice, if those still gain over 30), in PBEsol from the ground state's orbitals, and then in each other functional from the last one's. That aims at the state which grows out of the ground state, though where the hole pulls an empty level down, electrons can drift into it. Charges are Bader's, from critic2, and count the hole's own. They're only a rough guide to a shift, since a hole makes its atom's basin swell, and the border between two atoms of one element moves easily. A bond here is a distance within about 0.4 Å of the sum of two covalent radii.", "scale": "The calculation gives only differences, so each functional is made to match one measured line of each element, which no shift depends on: F 1s at 694.31 eV in HF gas (as given by Beach, 1985); Hf 4f7/2 at 14.2 eV from the Fermi level in hafnium (as given by the X-Ray Data Booklet), with HSE06 made to match r²SCAN on HfCl4 gas instead; O 1s at 539.9 eV in H2O gas (as given by Ozaki et al., 2016). ", "known_errors": "Our lab check was on OH, water and small molecules on oxides, half of them on TiO₂. r²SCAN missed 14 measured shifts between two lines of one element in one sample by 0.30 eV on average, or 11% of their mean size (HSE06 by 0.31 eV and PBEsol by 0.29 eV), and by 1.1 at most, and had the right sign in 14 of the 14 of 0.2 eV or more. It missed 4 distances between lines of unlike elements by 0.34 eV on average, or 0.16% (HSE06 by 0.26 eV and PBEsol by 0.53 eV), and by 0.5 at most. That met our own marks. It had no case like this one, with such a species on this sort of substrate, so these values' errors may be larger. A transition metal's own line in a compound is less sure: r²SCAN missed 6 measured shifts of Ti, Cr, Fe and Co between gases by 0.45 eV on average, or 18% (HSE06 by 0.30 eV). The scale of Hf is set in a metallic crystal, and carries over to other materials less well. On such scales r²SCAN's binding energies of gases were off from measurements by -0.1 to +0.1 eV for Sn, -1.2 to -0.3 eV for Ti, -1.1 to -0.3 eV for Cr, +0.3 to +0.4 eV for Fe and +0.2 to +0.9 eV for Co (at most 0.3%), and no other element was tested. A distance between such a line and another element's has that error too, and shifts between like compounds should be surer. On the molecules by which we chose the PAW files, r²SCAN's shifts differed on average from those of all-electron PySCF, whose whole core relaxes, by 0.03 eV for F (3%; 8 molecules; 0.01 eV in the final-state part alone), 0.04 eV for Hf (2%; 3 molecules; 0.25 eV in the final-state part alone) and 0.03 eV for O (2%; 8 molecules; 0.05 eV in the final-state part alone). In tests on a few insulators and semiconductors, a line moved by 0.03 eV on average and 0.16 at most with the holes twice as far apart, at the same coverage (21 holes, in PBEsol); by 0.03 eV on average and 0.10 at most with a thicker slab (9 holes, in PBEsol); by 0.01 eV on average and 0.08 at most with a finer k-mesh (15 holes, in PBEsol); by 0.03 eV on average and 0.13 at most with a cutoff of 600 eV and exact projectors (9 holes, in r²SCAN). Between our thin slabs of one compound, the distance of the substrate's own lines from each other varies by up to about 0.4 eV (0.7 in SrTiO₃). A line also depends on its structure: bonds 0.02 Å shorter moved one molecule's Hf 4f by 0.22 eV.", "substrate": {"about": "Its own lines are of a hole on one atom near the clean slab's middle, which is only 5 Å under its outermost atoms, moved by their initial-state shifts to the mean of that element's atoms there.", "binding_energy_eV": {"Hf 4f7/2": {"r²SCAN": 22.56, "HSE06": 22.59, "PBEsol": 22.15}, "O 1s": {"r²SCAN": 536.44, "HSE06": 536.48, "PBEsol": 536.52}}, "standard_deviation_of_those_atoms'_levels_in_r²SCAN_eV": {"Hf": 0.04, "O": 0.17}, "electronic_permittivity_in_the_slab's_middle_in_r²SCAN": 4.3}, "lines": [{"line": "F 1s", "atom": "F1", "which_is": "F bonded to 2 Hf", "atoms_like_it_with_itself": 4, "bond_lengths_ang": {"Hf": [2.09, 2.12]}, "height_over_the_clean_face's_outermost_heavy_atom_ang": 0.0, "binding_energy_eV": {"r²SCAN": 690.91, "HSE06": 690.89, "PBEsol": 690.87}, "in_r²SCAN": {"bader_charge_without_and_with_the_hole_e": [-0.74, 0.0], "correction_for_the_hole's_images_already_included_eV": 2.94}}, {"line": "Hf 4f7/2", "atom": "Hf2", "which_is": "Hf bonded to 4 O and 2 F", "atoms_like_it_with_itself": 4, "bond_lengths_ang": {"O": [1.92, 2.03, 2.1, 2.16], "F": [2.09, 2.12]}, "height_over_the_clean_face's_outermost_heavy_atom_ang": -1.1, "binding_energy_eV": {"r²SCAN": 22.73, "HSE06": 22.77, "PBEsol": 22.34}, "shifts": [{"from": "the substrate's own line", "eV": {"r²SCAN": 0.17, "HSE06": 0.18, "PBEsol": 0.19}, "initial-state_part_in_r²SCAN_eV": -0.2, "final-state_part_in_r²SCAN_eV": 0.37}], "in_r²SCAN": {"bader_charge_without_and_with_the_hole_e": [2.64, 2.81], "correction_for_the_hole's_images_already_included_eV": 2.79}}, {"line": "O 1s", "atom": "O3", "which_is": "O bonded to 2 Hf", "atoms_like_it_with_itself": 4, "bond_lengths_ang": {"Hf": [1.92, 1.96]}, "height_over_the_clean_face's_outermost_heavy_atom_ang": -0.2, "binding_energy_eV": {"r²SCAN": 535.68, "HSE06": 535.69, "PBEsol": 535.79}, "shifts": [{"from": "the substrate's own line", "eV": {"r²SCAN": -0.76, "HSE06": -0.79, "PBEsol": -0.72}, "initial-state_part_in_r²SCAN_eV": -0.95, "final-state_part_in_r²SCAN_eV": 0.19}], "in_r²SCAN": {"bader_charge_without_and_with_the_hole_e": [-1.17, -0.7], "correction_for_the_hole's_images_already_included_eV": 2.86}}, {"line": "Hf 4f7/2", "atom": "Hf4", "which_is": "Hf bonded to 5 O and 2 F", "atoms_like_it_with_itself": 4, "bond_lengths_ang": {"O": [1.96, 2.06, 2.18, 2.21, 2.29], "F": [2.12, 2.14]}, "height_over_the_clean_face's_outermost_heavy_atom_ang": -1.4, "binding_energy_eV": {"r²SCAN": 22.87, "HSE06": 22.91, "PBEsol": 22.45}, "shifts": [{"from": "the substrate's own line", "eV": {"r²SCAN": 0.31, "HSE06": 0.32, "PBEsol": 0.31}, "initial-state_part_in_r²SCAN_eV": 0.01, "final-state_part_in_r²SCAN_eV": 0.3}], "in_r²SCAN": {"bader_charge_without_and_with_the_hole_e": [2.68, 2.85], "correction_for_the_hole's_images_already_included_eV": 2.78}}, {"line": "O 1s", "atom": "O5", "which_is": "O bonded to 3 Hf", "atoms_like_it_with_itself": 4, "bond_lengths_ang": {"Hf": [2.03, 2.06, 2.2]}, "height_over_the_clean_face's_outermost_heavy_atom_ang": -1.7, "binding_energy_eV": {"r²SCAN": 536.38, "HSE06": 536.42, "PBEsol": 536.46}, "shifts": [{"from": "the substrate's own line", "eV": {"r²SCAN": -0.05, "HSE06": -0.06, "PBEsol": -0.06}, "initial-state_part_in_r²SCAN_eV": -0.26, "final-state_part_in_r²SCAN_eV": 0.21}], "in_r²SCAN": {"bader_charge_without_and_with_the_hole_e": [-1.31, -0.79], "correction_for_the_hole's_images_already_included_eV": 2.74}}, {"line": "O 1s", "atom": "O6", "which_is": "O bonded to 4 Hf", "atoms_like_it_with_itself": 8, "bond_lengths_ang": {"Hf": [2.1, 2.18, 2.22, 2.25]}, "height_over_the_clean_face's_outermost_heavy_atom_ang": -2.5, "binding_energy_eV": {"r²SCAN": 536.84, "HSE06": 536.91, "PBEsol": 536.91}, "shifts": [{"from": "the substrate's own line", "eV": {"r²SCAN": 0.4, "HSE06": 0.43, "PBEsol": 0.4}, "initial-state_part_in_r²SCAN_eV": 0.24, "final-state_part_in_r²SCAN_eV": 0.16}], "in_r²SCAN": {"bader_charge_without_and_with_the_hole_e": [-1.34, -0.82], "range_of_the_like_atoms'_initial-state_shifts_from_this_one_eV": [0.0, 0.16], "correction_for_the_hole's_images_already_included_eV": 2.7}}, {"line": "F 1s", "atom": "F7", "which_is": "F bonded to 2 Hf", "atoms_like_it_with_itself": 4, "bond_lengths_ang": {"Hf": [2.12, 2.14]}, "height_over_the_clean_face's_outermost_heavy_atom_ang": -0.6, "binding_energy_eV": {"r²SCAN": 691.46, "HSE06": 691.43, "PBEsol": 691.35}, "in_r²SCAN": {"bader_charge_without_and_with_the_hole_e": [-0.76, 0.0], "correction_for_the_hole's_images_already_included_eV": 2.86}}], "agreement_of_the_functionals": {"shifts_whose_sign_they_agree_on": 4, "shifts_whose_sign_they_disagree_on": 0, "other_shifts_within_0.1_eV_of_zero_in_one_or_more": 1, "their_mean_span": "0.03 eV, or 8% of the shifts' mean size"}, "structure": {"about": "In Å, with z along the outward normal. The atoms with lines are numbered, and the slab's nearest atoms follow.", "cell_ang": [[10.179, 0.0, 0.0], [0.0, 10.368, 0.0], [0.0, 0.0, 21.0]], "atoms": ["F1 0.00 0.00 0.00", "Hf2 -4.10 -3.73 -1.13", "O3 -0.24 -2.56 -0.21", "Hf4 -1.06 -1.22 -1.37", "O5 -2.75 -7.52 -1.73", "O6 0.43 -5.25 -2.47", "F7 2.64 -4.96 -0.63", "Hf 0.99 -3.73 -1.13", "O -5.33 -2.57 -0.21", "O -2.75 -2.34 -1.73", "Hf -4.10 -8.91 -1.13", "Hf -1.06 -6.41 -1.38", "Hf 0.99 1.45 -1.13", "F -5.09 -5.18 0.00", "O -4.66 -5.25 -2.47", "F -2.45 -4.96 -0.63", "Hf 4.03 -6.41 -1.38", "F -2.45 0.22 -0.63", "O -5.10 -2.72 -2.76", "O 0.43 -0.06 -2.47", "Hf -3.52 -6.78 -3.66", "O -1.90 -0.44 -3.27", "Hf -0.68 -4.24 -4.11", "Hf 1.57 -6.78 -3.66", "O -0.02 -2.72 -2.76", "O -1.90 -5.62 -3.27", "F 0.00 -5.18 0.00", "O -5.10 -7.90 -2.76", "O 0.89 -5.34 -5.05", "O -0.24 2.62 -0.21", "O -0.02 -7.90 -2.76"]}, "run_times": ["the ground state of a slab in VASP, in PBEsol and then r²SCAN and then HSE06, with its answer to a field (104 atoms): 2,504 s on 16 vCPUs (AMD EPYC).", "a core hole of a slab in VASP, in PBEsol and then r²SCAN and then HSE06, 9 runs (104 atoms): 925 to 1,590 s each on 16 vCPUs (AMD EPYC, Intel Xeon)."]}